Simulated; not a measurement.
{"formula": "Ba3TeO6", "space_group": "R-3", "property": "refractive index and optical absorption", "method": {"name": "r²SCAN by independent particles, moved to HSE06's gap, without excitons, local fields, phonons or spin–orbit coupling", "program": "dft", "known_error": "In our tests on 54 crystals with direct gaps over 1.2 eV, it missed the refractive index measured below the gap by 3% on average, while Abbe numbers were about a quarter too high, and absorption near the edge was often only half the measured."}, "notes": ["If p, d or f levels of Te form a band edge, spin–orbit coupling mixes them, which can brighten a weak or forbidden transition, though not one that parity forbids.", "Coordinates of k are in the reciprocal axes of the conventional cell.", "The remaining notes are on the crystal's structure and ground state.", "The gap in r²SCAN is typically 20 to 30% too narrow, by our tests."], "caution": "The crystal's structure or ground state is in some doubt; see the notes after the results.", "values": {"refractive_index_at_long_wavelengths": 1.88, "electronic_permittivity": 3.53, "refractive_index_at_589_nm": 1.91, "refractive_index_at_589_nm_by_polarisation": {"across c": 1.92, "along c": 1.89}, "birefringence_at_long_wavelengths": 0.021, "birefringence_at_589_nm": 0.023, "abbe_number": 44, "onset_of_direct_absorption_at_1_per_μm_eV": 5.77, "onset_above_band_gap_eV": 0.57, "onset_of_direct_absorption_at_10_per_μm_eV": 6.34, "direct_absorption_at_589_nm_per_μm": 0, "efficiency_of_an_ideal_solar_cell_0.5_μm_thick_by_direct_absorption_percent": 0.0}, "structure": {"cell": {"a": 6.321, "c": 14.812}, "sites": [["Ba", "3a", 0, 0, 0], ["Ba", "6c", 0, 0, 0.2564], ["Te", "3b", 0, 0, 0.5], ["O", "18f", 0.0573, 0.454, 0.2425]], "relaxed_in": "r²SCAN", "starting_structure": "a calculated one, made by putting other elements into a structure from the Materials Project or the Crystallography Open Database and relaxing it with the learned potential PET-OMat"}, "ground_state": {"method": "r²SCAN", "program": "dft", "energy_above_hull_meV_per_atom": 17, "magnetic_order": "none"}, "notes_on_the_results": {"notes": ["Every transition is moved up by 1.08 eV, which makes the least direct gap 5.48 eV, as in HSE06. The band gap in HSE06 is 5.20 eV, and without phonons nothing is absorbed between the two.", "The transition across r²SCAN's least direct gap, at the zone-boundary point k = (0, 0.5, 1), is forbidden or nearly so: its Kane energy 2|p|²/m is under 0.01 eV. The first transition at that point whose mean Kane energy is 1 eV or more lies 0.89 eV higher.", "The polarisations' onsets lie close together: their spread, from where one reaches 1 per μm to where all do, is 0.01 eV.", "Up to 12 eV, the mean ε₂, smoothed by 0.1 eV, has peaks of 3.2 at 7.1 eV, 5.5 at 8.3 eV and 4.6 at 9.8 eV.", "The onsets share the error of HSE06's gap. In our tests on crystals other than halides to which it gave 4 to 6 eV, HSE06 missed 14 measured band gaps by 0.4 eV on average, nearly always too narrow, and 28 edges of absorption by as much, either way.", "The remaining notes are on the crystal's structure and ground state.", "The crystal lies 17 meV per atom above another structure of this formula, one built by analogy with a form of Sr₃TeO₆, in space group P-1."]}, "run_times": {"this_property": ["HSE06 single point with band energies (10 atoms, 3×3×3 k-mesh, bands at 3 k-points): 12 s on 16 vCPUs (AMD EPYC).", "r²SCAN single point with independent-particle optics (10 atoms, 98 k-points, 91 bands, k·p interpolation between the k-points): 29 s on 4 vCPUs (AMD EPYC).", "r²SCAN single point with independent-particle optics (10 atoms, 98 k-points, 1 k-point for the optics, 35 empty bands): 10 s on 4 vCPUs (AMD EPYC).", "Together these used 5.8 vCPU-minutes."]}}